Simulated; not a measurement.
{"formula": "CaV2O5", "space_group": "Cmcm", "property": "Bader charges", "method": {"name": "r²SCAN+U (U = 1 eV on V), with Bader's analysis of the density", "program": "our DFT code", "known_error": "In our tests on over 100 crystals, our DFT code's and VASP's mean charges of an element differed by 0.01 e in the median, and by about 0.3 e at most, in perchlorates, where our DFT code's match a calculation with all the electrons."}, "notes": ["Sites are numbered by element in the order of the structure's list, and are given only where an element's atoms differ by 0.05 e or more.", "A Bader charge is not an oxidation state: in a salt it's usually smaller, and in an alloy it also counts how the atoms share the space.", "Our own script averages the atoms' charges, and gives any maximum of the density on a bond between two like atoms of a non-metal or metalloid to those atoms.", "The remaining notes are on the crystal's structure and ground state.", "r²SCAN+U can choose the wrong magnetic order, or give one to a crystal that really has none.", "A U can give moments to a compound with one d electron that really has none, as it does the metal SrVO₃, and VO₂, whose ions really pair."], "structure": {"cell": {"a": 3.744, "b": 11.037, "c": 11.163}, "sites": [["Ca", "4c", 0, 0.1016, 0.25], ["V", "8f", 0, 0.203, 0.5962], ["O", "4c", 0, 0.7126, 0.25], ["O", "8f", 0, 0.0577, 0.6181], ["O", "8f", 0, 0.2389, 0.0749]], "relaxed_in": "r²SCAN+U (U = 1 eV on V)", "starting_structure": "a calculated one from the Alexandria database"}, "values": {"mean_charges_e": {"Ca": 1.62, "V": 2.12, "O": -1.17}, "charges_of_unlike_sites_e": {"O1": -1.33, "O2": -1.0, "O3": -1.26}, "mean_basin_volumes_Å3": {"Ca": 12.7, "V": 8.2, "O": 16.8}}, "ground_state": {"method": "r²SCAN+U", "program": "our DFT code", "energy_above_hull_meV_per_atom": 67, "magnetic_order": "antiferromagnetic"}, "notes_on_the_results": {"notes": ["The remaining notes are on the crystal's structure and ground state.", "The crystal lies 67 meV per atom above another structure of this formula, one from the Materials Project in space group Pmmn."]}, "run_times": {"this_property": ["Our DFT code, r²SCAN+U single point with Bader charges (16 atoms, 180 k-points, spin-polarised): 29 s on 16 vCPUs (AMD EPYC)."]}}